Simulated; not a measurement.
{"formula": "CrNi12Sb3", "space_group": "P4/mmm", "property": "relaxed structure and formation energy", "method": {"name": "r²SCAN", "program": "dft", "known_error": "On magnetic metals in our tests, it missed measured formation enthalpies by 0.08 eV per atom and volumes by 2% on average. Its competing phases and elements may have used any of our builds. Put on one zero, their energies agreed within 0.13 meV per atom in nine of ten, but about one magnetic run in fifty ended in another state."}, "notes": ["A learned potential took the relaxation's first steps, and DFT finished it. No distortion of lower symmetry was looked for, except any that an order of spins or orbitals brings, so the crystal may be unstable against one.", "The values with spin–orbit coupling rest on a further run, with no atom moved and the spins started along c. All the others leave it out.", "The hull is built from a list of measured and predicted phases of these elements, in the same method. Most of those were relaxed by a learned potential and then loosely by DFT, which in a few left the potential's cell as it was.", "In our tests the cohesive energies of 22 transition metals missed by 0.4 eV per atom on average, and a compound carries its elements' errors in proportion.", "The states at the Fermi level are averaged over about 0.1 eV.", "A label such as Ni1 counts that element's sites, in the structure's order.", "Our list of phases has no other structure of this formula, so none was compared.", "r²SCAN puts the magnetic metals Cr, Fe and Co too low in energy beside many of their compounds, so one that has been made can seem unstable, most of all where that element is among its competing phases. In our tests, the formation energies of CoSb, Co₂P, Zr₂Co, HfCo₂, FeGe, FeSi and Cr₃Si lay about 0.1 to 0.2 eV per atom above measured ones, but those of Pt's alloys with Cr or Fe (CrPt₃, FePt, FePt₃ and Fe₃Pt) lay about as far below.", "r²SCAN can give a metal moments that are too large, or that the real one lacks, and can choose the wrong order."], "caution": "Some of these results are doubtful; see the notes after them.", "values": {"formation_energy_eV_per_atom": -0.058, "energy_above_hull_meV_per_atom": 37, "cohesive_energy_eV_per_atom": 4.24, "band_gap_eV": 0.0, "states_at_fermi_level_per_eV_per_atom": 0.7, "unenhanced_sommerfeld_coefficient_mJ_per_K2_per_mol_of_atoms": 1.65, "density_g_per_cm3": 9.55, "volume_Å3_per_atom": 12.19, "magnetic_order": "ferromagnetic", "kind_of_order_is_decided_in_this_method": false, "net_moment_μB_per_formula_unit": 3.8, "formation_energy_with_spin_orbit_eV_per_atom": -0.056, "band_gap_with_spin_orbit_eV": 0.0, "states_at_fermi_level_with_spin_orbit_per_eV_per_atom": 0.71, "dimensions_of_bonding": 3, "is_polar": false, "nearest_neighbours_Å": {"Cr–Ni": 2.5, "Ni–Ni": 2.5, "Ni–Sb": 2.58}, "neighbours": {"Cr": "12 Ni (8 at 2.50 and 4 at 2.59 Å) [cuboctahedron]", "Ni1": "8 Ni at 2.50 Å and 4 Cr at 2.59 Å [cuboctahedron]", "Ni2 and Ni3": "4 Sb at 2.59 Å and 8 Ni at 2.58 to 2.64 Å [cuboctahedron]", "Ni4": "2 Cr at 2.50 Å, 8 Ni (2 at 2.50, 4 at 2.59 and 2 at 2.64 Å) and 2 Sb at 2.58 Å [cuboctahedron]", "Ni5": "8 Ni (2 at 2.58, 4 at 2.59 and 2 at 2.61 Å) and 4 Sb (2 at 2.61 and 2 at 2.63 Å) [cuboctahedron]", "Sb1 and Sb2": "12 Ni at 2.58 to 2.63 Å [cuboctahedron]"}, "shortest_distances_of_other_pairs_Å": {"Cr–Sb": 3.51, "Cr–Cr": 3.67, "Sb–Sb": 3.67}, "lowest_mixture_of_other_formulas": [{"formula": "Ni", "share_of_atoms": 0.562}, {"formula": "NiSb", "space_group": "P6_3/mmc", "share_of_atoms": 0.375, "formation_energy_eV_per_atom": -0.255, "structure_is_from": "the Materials Project"}, {"formula": "Cr", "share_of_atoms": 0.062}], "energy_above_that_mixture_meV_per_atom": 37}, "structure": {"cell": {"a": 3.666, "c": 14.516}, "sites": [["Cr", "1a", 0, 0, 0], ["Ni", "1c", 0.5, 0.5, 0], ["Ni", "1d", 0.5, 0.5, 0.5], ["Ni", "2h", 0.5, 0.5, 0.2474], ["Ni", "4i", 0, 0.5, 0.1166], ["Ni", "4i", 0, 0.5, 0.3724], ["Sb", "1b", 0, 0, 0.5], ["Sb", "2g", 0, 0, 0.2421]], "relaxed_in": "r²SCAN", "before_relaxation": {"source": "a calculated one from the Alexandria database", "space_group": "P4/mmm", "cell": {"a": 3.701, "c": 14.673}, "sites": [["Cr", "1a", 0, 0, 0], ["Ni", "1c", 0.5, 0.5, 0], ["Ni", "1d", 0.5, 0.5, 0.5], ["Ni", "2h", 0.5, 0.5, 0.2463], ["Ni", "4i", 0, 0.5, 0.1153], ["Ni", "4i", 0, 0.5, 0.3722], ["Sb", "1b", 0, 0, 0.5], ["Sb", "2g", 0, 0, 0.2421]]}}, "notes_on_the_results": {"notes": ["The formation energy is relative to antiferromagnetic bcc Cr, ferromagnetic fcc Ni and rhombohedral Sb.", "The magnetic order is undecided, since the lowest states are too close to rank with confidence."]}, "run_times": {"relaxation_and_ground_state": ["The learned potential PET-OMat, first guess at the structure, which DFT may not use (16 atoms): 11 s on 4 vCPUs (AMD EPYC).", "r²SCAN single point, 5 runs (16 atoms): from 19 s (196 k-points, light settings) to 48 s (256 k-points, spin-polarised, light settings) on 4 vCPUs (Intel Xeon), summing to 3.0 min.", "r²SCAN single point, 9 runs (spin-polarised): from 25 s (32 atoms, 98 k-points, light settings) to 3.4 min (32 atoms, 648 k-points) on 16 vCPUs (Intel Xeon), summing to 12 min.", "r²SCAN relaxation (16 atoms, 196 k-points, spin-polarised, 5 steps): 21 s on 16 vCPUs (Intel Xeon).", "r²SCAN single point with band energies (16 atoms, 1,296 k-points, bands at 130 k-points, spin-polarised): 1.7 min on 16 vCPUs (Intel Xeon).", "r²SCAN single point with density of states (16 atoms, 98 k-points, 784-point k-mesh for the density of states, spin-polarised): 22 s on 16 vCPUs (AMD EPYC).", "r²SCAN+SOC single point with density of states (16 atoms, 98 k-points, 784-point k-mesh for the density of states): 1.9 min on 16 vCPUs (Intel Xeon).", "Together these used 4.6 vCPU-hours."]}}